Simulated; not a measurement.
{"formula": "InAs", "space_group": "F-43m", "property": "a dopant's or impurity's charge states, levels and formation energy", "of": {"defect": "interstitial K"}, "series": ["Guests between the atoms in InAs (F-43m)", "K between the atoms in different crystals"], "results": {"r²SCAN+rVV10": {"method": {"name": "r²SCAN+rVV10 supercell at one k-point, searched from several starting structures in PBEsol, corrected for its size, and set against HSE06's band edges, with the energies of the states that are stable or nearly so from a larger supercell of 128 atoms at four k-points", "program": "VASP 6.6.1 for the supercells and the alignment of the band edges, and our DFT code for the host's permittivities, gap in HSE06 and competing phases, with our own scripts for the search, the relaxations and the size correction", "known_error": "As it's run here, against 10 measured levels of interstitials (all in Si or Ge), this method was 0.08 eV off on average, or 7% of the gap (18% at worst), where guessing mid-gap is 27% off. Any that it didn't find in the gap (2) count as at its edge. That passed our mark. For impurities of all sorts it missed our pass mark in Ge, since it lacked over a fifth of the levels and it often mistook the change from one guest to another: 29 levels were 24% of the gap off on average, and mostly too high. The tests of the method as it's run here weren't blind: the calculation, and our rules for which values count, were refined after results on those cases had been seen, though nothing was fitted to them. Formation energies were checked only for 8 interstitial 3d metals in Si, and were 0.43 eV (16%) from measured ones on average, and mostly too low.", "formation_energies": "They are VASP's, all lowered by 0.03 eV, which is our DFT code's difference from it on single points at a charge of +1, each with its own elements. That is because VASP's PAW files here are lighter."}, "values": {"host_band_gap_in_HSE06_eV": 0.43, "stable_charges": [1, 0], "transition_levels": [{"charges": "+1/0", "rests_on": "a hydrogen-like model with r²SCAN's band mass", "above_valence_band_eV": 0.42, "below_conduction_band_eV": 0.0, "kind": "shallow donor"}], "formation_energy_with_fermi_level_at_valence_band_top_eV": {"+1": 1.25, "0": 1.67}, "formation_energy_with_fermi_level_in_mid_gap_eV": 1.46, "growth_for_these_energies": {"favours_the_defect": "most", "chemical_potentials_from_elements_at_0_K_eV": {"K": -0.99}, "in_equilibrium_with": ["solid KInAs from Alexandria"]}}, "bader_charges": {"method": "Bader's partition of r²SCAN+rVV10's density in our DFT code, on VASP's structures and spins, in units of e. They are usually much smaller than formal charges.", "by_the_cell's_charge": {"+1": {"guest": 0.65, "nearest_neighbours": [{"element": "In", "count": 4, "mean_charge": 0.79, "in_the_perfect_crystal": 0.84}, {"element": "As", "count": 6, "mean_charge": -0.87, "in_the_perfect_crystal": -0.84}]}}}, "second_code": {"method": "Our DFT code repeated the stable states in r²SCAN+rVV10 as single points on VASP's structures and spins, with its own PAW files and its own energies of the elements. It then searched each for a lower electronic state, with the spin free and the atoms held. The structures, the band edges, any change in a larger supercell and any hydrogen-like estimate are taken from the first calculation, so those aren't checked.", "formation_energy_from_the_elements_in_mid_gap": {"VASP_eV": 0.5, "dft_eV": 0.47, "difference_as_percent": -5.0}, "search_by_charge": {"+1": "It found no state more than 0.05 eV lower."}}}, "HSE06": {"method": {"name": "HSE06 supercell at one k-point, with the atoms relaxed from where r²SCAN+rVV10 left them after a search in PBEsol, and corrected for its size, with r²SCAN+rVV10's changes of energy in a larger supercell of 128 atoms at four k-points", "program": "Our DFT code, after the semilocal runs in VASP 6.6.1, with our own scripts for the search, the relaxations and the size correction", "known_error": "As it's run here, against 9 measured levels of interstitials (all in Si or Ge), this method was 0.13 eV off on average, or 12% of the gap (28% at worst), where guessing mid-gap is 26% off. Any that it didn't find in the gap (2) count as at its edge. That missed our pass mark, since it lacked over a fifth of the levels. It gave no value for 1 more. For impurities of all sorts it missed our pass mark in Ge, since it lacked over a fifth of the levels and it often mistook the change from one guest to another: 30 levels were 24% of the gap off on average, and mostly too high. The tests of the method as it's run here weren't blind: the calculation, and our rules for which values count, were refined after results on those cases had been seen, though nothing was fitted to them."}, "values": {"host_band_gap_eV": 0.43, "stable_charges": [1, 0], "transition_levels": [{"charges": "+1/0", "rests_on": "a hydrogen-like model with r²SCAN's band mass", "above_valence_band_eV": 0.43, "below_conduction_band_eV": 0.0, "kind": "shallow donor"}]}}, "DD-RSH-CAM": {"method": {"name": "DD-RSH-CAM supercell at one k-point, with the atoms relaxed from where r²SCAN+rVV10 left them after a search in PBEsol, and corrected for its size, with r²SCAN+rVV10's changes of energy in a larger supercell of 128 atoms at four k-points", "program": "Our DFT code, after the semilocal runs in VASP 6.6.1, with our own scripts for the search, the relaxations and the size correction", "known_error": "As it's run here, against 9 measured levels of interstitials (all in Si or Ge), this method was 0.23 eV off on average, or 20% of the gap (54% at worst), and mostly too high, where guessing mid-gap is 26% off. Any that it didn't find in the gap (2) count as at its edge. That missed our pass mark, since it lacked over a fifth of the levels. It gave no value for 1 more. For impurities of all sorts it missed our pass mark in Ge, since it lacked over a fifth of the levels and it often mistook the change from one guest to another: 30 levels were 23% of the gap off on average, and mostly too high. The tests of the method as it's run here weren't blind: the calculation, and our rules for which values count, were refined after results on those cases had been seen, though nothing was fitted to them."}, "values": {"host_band_gap_eV": 0.53, "stable_charges": [1, 0], "transition_levels": [{"charges": "+1/0", "rests_on": "a hydrogen-like model with r²SCAN's band mass", "above_valence_band_eV": 0.53, "below_conduction_band_eV": 0.0, "kind": "shallow donor"}]}}}, "agreement": "The functionals r²SCAN+rVV10, HSE06 and DD-RSH-CAM agree that this defect can turn positive (a donor level), and that it is stable at a charge of +1 and 0. A level counts here however deep it is, and needn't dope the crystal. The one level that can be compared is (+1/0): r²SCAN+rVV10, HSE06 and DD-RSH-CAM make it shallow by the same hydrogen-like model, and differ by 2% of the gap. These results aren't independent: the hybrids start from r²SCAN+rVV10's structures and spins, or from each other's, and try no other charge, and r²SCAN+rVV10 takes HSE06's band edges.", "formation_energy_from_the_elements_in_mid_gap": {"about": "The guest comes from its element at 0 K, and any atom that it replaces returns to its own, so no compound limits their chemical potentials. The Fermi level is in the middle of HSE06's gap, and each method has its own lowest charge there. The elements have r²SCAN's structures and magnetic orders in each method, but for weak moments and moves worth under 0.05 eV, and any change that r²SCAN found in a larger supercell is added in each. Unless it's noted otherwise, the r²SCAN and rev-vdW-DF2 values are VASP's, shifted by our DFT code's difference from it on single points in r²SCAN. The HSE06 value comes from the same code and supercells as its levels, with no dispersion forces. The rev-vdW-DF2 value comes from single points in VASP on r²SCAN's structures and spins, at each charge within 0.5 eV of the lowest in r²SCAN. HSE06's and rev-vdW-DF2's formation energies haven't been checked against measurements.", "r²SCAN+rVV10": {"program": "VASP, shifted towards our DFT code", "charge": 1, "energy_eV": 0.47}, "HSE06": {"program": "our DFT code", "charge": 1, "energy_eV": 0.88, "by_charge_with_fermi_level_at_valence_band_top_eV": {"+1": 0.67}}, "rev-vdW-DF2": {"program": "VASP, shifted towards our DFT code", "charge": 1, "energy_eV": 0.54}, "agreement": {"on_the_sign": "they agree", "spread_eV": 0.41, "spread_as_percent_of_the_mean_size": 65}}, "explaining_quantities": {"about": "These are for the first supercell, and the charges that came out stable, except those whose energy is only an estimate. Each functional relaxes from the last one's structure, and stops once it's predicted to gain under 8 meV more (16 in r²SCAN, after its first step), so distances may be a few hundredths of an Å off its own minimum, or still the last one's. One k-point can split bonds that should be equal, by as much as 6% for a soft centre in a narrow gap, and so a splitting of that size doesn't show a real distortion. A guest's move off its site may be false too. Orbitals are Kohn–Sham ones at the supercell's one k-point, which misses the band edges, and count from that functional's own valence-band top with no correction for the cell's charge, so they aren't transition levels. The nearest atoms needn't all be bonded.", "host_band_edges_on_r²SCAN+rVV10's_structure_with_the_mean_potentials_aligned": {"r²SCAN+rVV10": {"valence_band_top_eV": 0.0, "conduction_band_bottom_eV": 0.13}, "HSE06": {"valence_band_top_eV": -0.16, "conduction_band_bottom_eV": 0.26}}, "host_static_permittivity_in_HSE06_principal_values": [14.7, 14.7, 14.7], "r²SCAN+rVV10": {"moments_and_shares": "within VASP's atomic spheres", "by_charge": {"+1": {"nearest_atoms_Å": {"In": [2.91, 2.91, 2.92, 2.92], "As": [3.05, 3.06, 3.06, 3.06, 3.07, 3.08]}, "largest_move_of_a_host_atom_Å": 0.3, "the_cell's_moment_μB": 0, "highest_filled_orbital": {"eV": -0.11, "percent_on_the_guest": 0}, "lowest_empty_orbital": {"eV": 1.5, "percent_on_the_guest": 0}}}}, "HSE06": {"moments_and_shares": "Hirshfeld's and Voronoi's, in our DFT code", "by_charge": {"+1": {"no_atom_moved_in_this_functional": true, "nearest_atoms_Å": {"In": [2.91, 2.91, 2.92, 2.92], "As": [3.05, 3.06, 3.06, 3.06, 3.07, 3.08]}, "largest_move_of_a_host_atom_Å": 0.3, "the_cell's_moment_μB": 0, "highest_filled_orbital": {"eV": -0.17, "percent_on_the_guest": 0}, "lowest_empty_orbital": {"eV": 1.9, "percent_on_the_guest": 0}}}}, "DD-RSH-CAM": {"moments_and_shares": "Hirshfeld's and Voronoi's, in our DFT code", "by_charge": {"+1": {"nearest_atoms_Å": {"In": [2.91, 2.91, 2.92, 2.92], "As": [3.04, 3.05, 3.05, 3.05, 3.05, 3.06]}, "largest_move_of_a_host_atom_Å": 0.3, "the_cell's_moment_μB": 0, "highest_filled_orbital": {"eV": -0.17, "percent_on_the_guest": 0}, "lowest_empty_orbital": {"eV": 1.97, "percent_on_the_guest": 0}}}}}, "structure": {"host": {"relaxed_in": "r²SCAN+rVV10", "relaxed_by": "our DFT code", "cell": {"a": 6.082}, "sites": [["In", "4a", 0, 0, 0], ["As", "4c", 0.25, 0.25, 0.25]], "starting_structure": "a measured one from the Crystallography Open Database"}, "defect_in_r²SCAN+rVV10": {"supercell_vectors_Å": [[9.123, 0.0, -9.123], [0.0, 9.123, -9.123], [9.123, 9.123, 0.0]], "the_16_nearest_atoms_from_the_guest_by_charge_Å": {"+1": [["In", 1.67, -1.69, -1.68], ["In", -1.67, -1.68, 1.68], ["In", -1.68, 1.68, -1.68], ["In", 1.69, 1.68, 1.68], ["As", 0.0, 3.05, 0.0], ["As", 3.06, -0.02, -0.01], ["As", -3.06, -0.01, 0.0], ["As", 0.0, -0.02, 3.06], ["As", -0.01, -0.01, -3.06], ["As", 0.0, -3.08, 0.0], ["In", -1.53, 4.54, 1.53], ["In", 1.53, 4.54, -1.53], ["In", 4.55, -1.55, 1.52], ["In", -1.53, 1.5, 4.56], ["In", -4.55, -1.55, -1.51], ["In", 1.52, 1.51, -4.57]]}}}, "notes": {"on all the methods": ["Charges from +1 to −1 were calculated, in a supercell of 54 atoms whose images lie 12.9 Å apart. There, at one mean-value k-point, away from Γ, VASP relaxed 20 defect structures with PBEsol, and then, with r²SCAN+rVV10, the best at each charge that the defect held. A relaxation stops, often at its first step in the second functional, once it is predicted to gain under 4 meV more in the first or 8 meV in the second (16 after its first step), and that gain is counted. One that runs out of steps may have up to 50 meV left. The size correction (after Kumagai and Oba) uses a static permittivity of 14.7, from our DFT code's perturbation theory with HSE06. Of the structures in PBEsol, 12 began from random places, at a charge of +1. Where PBEsol left other forms near the best there, the lowest few were relaxed in r²SCAN+rVV10 too. That stage found no clearly lower state that is counted.", "Only its likeliest places and some random ones were calculated, so a lower one may have been missed.", "A guest that takes a host atom's site, and leaves that atom between the others, can count as this defect too, but the search often misses such forms. The values aren't compared with those of the two as separate defects, which may cost less.", "With so narrow a gap in r²SCAN the bands are far from parabolic, so the band mass is rough, and so is a shallow level's depth.", "Only the nearest neighbours are listed, so longer bonds may be left out.", "Every value leaves out spin–orbit coupling, which in r²SCAN+rVV10 narrows the host's gap by 0.11 eV (80%).", "The host was relaxed with its symmetry kept. On a coarser k-mesh that both codes took, VASP's gap with the supercell's PAW files differs from our DFT code's in HSE06 by −0.006 eV (−1.5%), and in DD-RSH-CAM by −0.042 eV (−7.8%). The conduction-band bottom is set by our DFT code's gap, so depths below it from VASP's cells would change by as much against VASP's own.", "DD-RSH-CAM's share of exact exchange comes from the electronic permittivity in HSE06, since r²SCAN nearly closes the gap, and wasn't made self-consistent. Fitted to the screening in the random-phase approximation on r²SCAN's bands, its inverse range is 1.17 Å⁻¹.", "Spin–orbit coupling closes the host's gap in r²SCAN, or nearly does, and may invert its bands, so that gap's change may understate how far the edges move.", "The search can still miss a lower structure. In 91 settled defects of a random sample, twelve further random starting structures at each charge that they held lowered the least energy at some Fermi level by over 0.1 eV in 11, in r²SCAN's first supercell. The median of those falls was 0.4 eV (17% of the gap), and the largest 1.9 eV. Counting unstable charges too, 27 of 424 states fell by over 0.1 eV. This record's values include no such further random structures.", "To scale any error here, 0.1 eV is 23% of this crystal's gap in HSE06. The tests and other runs of ours that the methods' notes cite mostly used earlier builds of the programs."], "on r²SCAN+rVV10": ["Aligned by the mean electrostatic potential, HSE06's valence-band top lies 0.16 eV below r²SCAN+rVV10's, and its conduction-band bottom 0.14 eV above r²SCAN+rVV10's, whose gap is 0.13 eV with the supercell's settings. Unless it is said below, a deep level stays put while those edges move, so its depth changes by that edge's shift.", "With r²SCAN+rVV10, VASP also relaxed the states that are stable or nearly so in a larger supercell, of 128 atoms whose images lie 17.2 Å apart, and corrected them likewise. That changed their energies by −0.07 eV at +1. In that cell they and the perfect crystal were last relaxed with four k-points in place of one, which by itself changed their energies by up to 0.01 eV. The results include those changes, while the structures are the first cell's. Any other charge takes the change of the nearest one that was repeated. Counting from the valence-band top, the first cell alone gave (+1/0) shallow, under 0.01 eV from the conduction-band bottom by a hydrogen-like model.", "The level (+1/0) is shallow: no deeper state of its electron was found by a search that began in PBEsol, and a hydrogen-like model with a calculated band mass of 0.046 free-electron masses binds it by under 0.01 eV.", "At a charge of +1, it has 4 In at 2.91 Å and 6 As at 3.05 to 3.08 Å.", "From its element at 0 K, whatever else that would form, it costs 0.99 eV less.", "The chemical potentials rest on energies at 0 K in r²SCAN+rVV10, by our DFT code, of the elements, the host and any competing phases, each relaxed within its symmetry and searched for lower magnetic states in small cells. Those phases were picked from lists of known and predicted crystals by earlier calculations and learned potentials' estimates, so one may have been missed. Unmeasured cells that seem to be only the host with a little of the guest weren't counted.", "The potentials depend on a compound of which our lists have no measured structure. If it isn't really so stable, the defect would usually cost less."], "on HSE06": ["Our DFT code then relaxed the perfect cell and two of the defect's structures in HSE06, on the same lattice but without dispersion forces. The perfect cell's atoms hardly moved. The valence-band top is the perfect cell's highest level, moved by HSE06's step from its k-point to the true top, and the gap of 0.4 eV is HSE06's by our DFT code.", "At each structure's end our DFT code searched for a lower electronic state, with the net spin free. The atoms were held in that search, so it can miss a state that is lower only once they have moved. For the states that count it found none more than 0.03 eV lower.", "With r²SCAN+rVV10, VASP also relaxed the states that are stable or nearly so in a larger supercell, of 128 atoms whose images lie 17.2 Å apart, and corrected them likewise. That changed their energies by −0.07 eV at +1. In that cell they and the perfect crystal were last relaxed with four k-points in place of one, which by itself changed their energies by up to 0.01 eV. HSE06 wasn't run in that cell, and its energies at those charges are given the same changes. Any other charge takes the change of the nearest one that was repeated.", "As the Fermi level rises through the gap, the defect's charge goes from +1 to 0. (+1/0) is shallow: no deeper state of its electron was found, and a hydrogen-like model with a calculated band mass of 0.046 free-electron masses binds it by under 0.01 eV. No negative state was found to be stable in the gap.", "Counting from the valence-band top, the study from r²SCAN+rVV10's energies, in the same gap, has (+1/0) shallow, under 0.01 eV from the conduction-band bottom by a hydrogen-like model.", "At a charge of +1, it has 4 In at 2.91 Å and 6 As at 3.05 to 3.08 Å.", "In HSE06 some of the charge is in a band at a charge of 0, so that state is left out.", "The defect's own relaxation in HSE06 gained 0.00 eV at +1.", "These further numbers aren't settled. A state at a charge of 0 isn't counted, since some of the charge is in a band. If it is counted, then by HSE06's own states, at +1 and 0, (+1/0) lies 1.28 eV inside the conduction band. The energy of so spread an electron depends on the cell. At its one k-point, the perfect crystal's lowest empty level lies 1.51 eV above the conduction-band bottom, and the electron gains up to 0.09 eV by exchange with itself.", "A shallow level's depth isn't the hybrid's own, since the model takes the mass and permittivity that the study in r²SCAN used."], "on DD-RSH-CAM": ["Our DFT code then relaxed the perfect cell and two of the defect's structures in DD-RSH-CAM, on the same lattice but without dispersion forces. The perfect cell's atoms hardly moved. The valence-band top is the perfect cell's highest level, moved by DD-RSH-CAM's step from its k-point to the true top, and the gap of 0.5 eV is DD-RSH-CAM's by our DFT code. DD-RSH-CAM's share of exact exchange falls from 100% at short range to 8% at long range, which is the inverse of the crystal's electronic permittivity, and is half way between at 0.4 Å.", "At each structure's end our DFT code searched for a lower electronic state, with the net spin free. The atoms were held in that search, so it can miss a state that is lower only once they have moved. For the states that count it found none more than 0.03 eV lower.", "With r²SCAN+rVV10, VASP also relaxed the states that are stable or nearly so in a larger supercell, of 128 atoms whose images lie 17.2 Å apart, and corrected them likewise. That changed their energies by −0.07 eV at +1. In that cell they and the perfect crystal were last relaxed with four k-points in place of one, which by itself changed their energies by up to 0.01 eV. DD-RSH-CAM wasn't run in that cell, and its energies at those charges are given the same changes. Any other charge takes the change of the nearest one that was repeated.", "As the Fermi level rises through the gap, the defect's charge goes from +1 to 0. (+1/0) is shallow: no deeper state of its electron was found, and a hydrogen-like model with a calculated band mass of 0.046 free-electron masses binds it by under 0.01 eV. No negative state was found to be stable in the gap.", "Counting from the valence-band top, the study from r²SCAN+rVV10's energies, in HSE06's gap of 0.4 eV, has (+1/0) shallow, under 0.01 eV from the conduction-band bottom by a hydrogen-like model.", "At a charge of +1, it has 4 In at 2.91 Å and 6 As at 3.05 Å.", "In DD-RSH-CAM some of the charge is in a band at a charge of 0, so that state is left out.", "The defect's own relaxation in DD-RSH-CAM gained 0.00 eV at +1.", "These further numbers aren't settled. A state at a charge of 0 isn't counted, since some of the charge is in a band. If it is counted, then by DD-RSH-CAM's own states, at +1 and 0, (+1/0) lies 1.20 eV inside the conduction band. The energy of so spread an electron depends on the cell. At its one k-point, the perfect crystal's lowest empty level lies 1.49 eV above the conduction-band bottom, and the electron gains up to 0.14 eV by exchange with itself.", "A shallow level's depth isn't the hybrid's own, since the model takes the mass and permittivity that the study in r²SCAN used."]}, "run_times": ["HSE06 single point, with a search for lower states, in our DFT code (54 atoms): 255 s on 8 vCPUs (AMD EPYC).", "HSE06 relaxation, with a search for lower states, in our DFT code (54 atoms): 146 s on 8 vCPUs (AMD EPYC).", "HSE06 band edges of the host in our DFT code (2 atoms): 5 s on 16 vCPUs (AMD EPYC).", "HSE06 relaxation, with a search for lower states, in our DFT code, 2 runs (55 atoms): 12 to 16 s each on one H200.", "DD-RSH-CAM single point, with a search for lower states, in our DFT code (54 atoms): 230 s on 8 vCPUs (AMD EPYC).", "DD-RSH-CAM relaxation, with a search for lower states, in our DFT code (54 atoms): 110 s on 8 vCPUs (AMD EPYC).", "DD-RSH-CAM band edges of the host in our DFT code (2 atoms): 8 s on 16 vCPUs (AMD EPYC).", "DD-RSH-CAM relaxation, with a search for lower states, in our DFT code, 2 runs (55 atoms): 22 to 31 s each on one H200.", "HSE06 single point of a reference in our DFT code (1 atoms): 9 s on 8 vCPUs (AMD EPYC).", "r²SCAN+rVV10 single point, with a search for lower states, in our DFT code, 2 runs (54 to 55 atoms): 44 s each on 8 vCPUs (AMD EPYC).", "r²SCAN+rVV10 single point of a reference in our DFT code (1 atoms): 4 s on 8 vCPUs (AMD EPYC)."]}